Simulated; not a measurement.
{"material": "amorphous Ge₃₉Ga₃₀Se₃₁", "family": "selector and phase-change alloys", "design": {"base": "Ge", "second": "Se", "second_percent": 31, "third": "Ga", "third_percent": 30, "fourth": null, "fourth_percent": 0}, "nominal_atomic_percent": {"Ga": 30.0, "Ge": 39.0, "Se": 31.0}, "method": "One cell of this glass, which learned potentials quenched from the melt and DFT then relaxed. One cell's values scatter about the glass's. The melts were cooled under a load, which was chosen to bring six trial glasses near their measured densities. So fast a quench leaves more disorder than a real glass has, and the composition may really crystallise or unmix. VASP then calculated the cells in r²SCAN+rVV10 at one k-point, without spin. A cell counts as relaxed if no force is over 0.15 eV/Å. A learned potential proposes how the ions follow a strain or a field, and directions in which it slides are pinned. That can leave one cell's modulus a fifth too high. The moduli are Voigt's averages, an upper bound. Neighbours are counted within 0.4 Å of the sum of their covalent radii but not across four-membered rings, and their means are over the atoms. The mean bond length averages each kind of bond's median. The formation energy is from the elements' crystals and molecules, whose runs had their own cutoff and k-meshes, with no correction. The electrons' responses are plain r²SCAN's. The spectrum is of independent electrons on a finer mesh, with the empty bands raised by HSE06's shift. Tauc's line is fitted where α is 100,000 to 400,000 per cm. The index is at 1550 nm, from that spectrum alone. The index leaves out the defects' absorption, below the Tauc gap or under 0.25 eV in r²SCAN. A nearly gapless cell's index can be a fifth from the others'.", "check_against_measurements": {"summary": "Against measurements on chalcogenide films and glasses, this method's mean error, and its root-mean-square error in a change, were: density 3% low and 4% (32 cases, and 1 with no value); Young's modulus 14% low and 20% (32 cases); index 7% high and 11% (18 cases); dielectric constant κ 4% high and 24% (8 cases, and 2 with no value); Tauc gap 22% low and 29% (27 cases). Over amorphous materials of all sorts, they were 1% high and 2% for 50 bond lengths, and 1% high and 13% for 53 coordination numbers. Between like materials the Tauc gap did no better than predicting no change. There were too few cases to judge dielectric constant κ. No formation energy or thermal conductivity was compared.", "properties": {"density": {"bar": "met", "least_change_taken_as_resolved": "10%"}, "Young's modulus": {"bar": "missed, with an error in a change of 20%, against a bar of 13% and 44% for predicting no change", "least_change_taken_as_resolved": "22%"}, "refractive index": {"bar": "missed, with an error in a change of 11%, against a bar of 3.5% and 22% for predicting no change", "least_change_taken_as_resolved": "13%"}, "mean bond length": {"bar": "missed, with an error in a change of 2.7% among films, against a bar of 2% and 22% for predicting no change", "least_change_taken_as_resolved": "4%"}, "mean coordination number": {"bar": "missed, with an error in a change of 13% (15% among films), against a bar of 10% and 69% for predicting no change", "least_change_taken_as_resolved": "17%"}}, "failed": {"Tauc gap, between like materials": "an error in a change of 29%, against a bar of 9% and 24% for predicting no change"}}, "doubts": ["Its gap in r²SCAN is under 0.25 eV on the spectrum's finer mesh, and defect levels often inflate such a cell's ε∞, which here is 12.8."], "atoms_in_the_cell": {"Ga": 30, "Ge": 39, "Se": 31}, "density_g_per_cm3": 4.995, "youngs_modulus_gpa": 63.62, "mean_coordination": 3.66, "mean_bond_length_angstrom": 2.478, "formation_energy_ev_per_atom": -0.201, "static_dielectric_constant": 17.976, "refractive_index": 3.769, "tauc_gap_ev": 0.981, "bulk_modulus_gpa": 40.93, "shear_modulus_gpa": 25.634, "electronic_dielectric_constant": 12.799, "hse06_gap_between_levels_at_gamma_ev": 0.572, "failures": [], "structure_from_the_learned_potential": {"cubic_cell_side_angstrom": 13.51, "positions_angstrom": {"Ga": [[4.701, 0.031, 3.523], [3.019, 8.981, 13.397], [12.09, 5.36, 9.059], [8.478, 12.665, 2.747], [9.63, 8.449, 10.504], [7.304, 3.583, 5.258], [11.843, 9.672, 5.108], [1.072, 12.293, 1.474], [3.8, 6.973, 6.409], [1.158, 2.562, 0.49], [11.565, 12.47, 2.562], [1.202, 7.359, 2.822], [4.774, 12.045, 1.59], [12.33, 6.072, 6.709], [11.029, 13.259, 8.661], [3.982, 2.215, 2.904], [13.441, 11.547, 5.52], [10.325, 1.44, 0.036], [2.683, 8.96, 4.018], [7.565, 5.302, 6.989], [6.609, 8.917, 5.746], [5.491, 7.21, 11.302], [1.216, 2.715, 9.006], [5.663, 1.783, 12.495], [13.115, 10.388, 8.795], [9.717, 6.231, 13.388], [3.482, 5.371, 0.935], [9.608, 9.613, 0.996], [11.731, 5.84, 3.248], [4.139, 3.277, 6.833]], "Ge": [[8.234, 12.792, 11.918], [0.653, 13.113, 11.319], [0.232, 6.034, 12.861], [1.331, 0.291, 9.019], [4.943, 3.166, 10.574], [10.773, 8.034, 6.585], [6.261, 11.349, 6.087], [1.44, 6.181, 6.976], [2.554, 5.31, 3.25], [1.941, 0.321, 13.291], [8.507, 7.297, 5.881], [10.797, 9.433, 8.594], [10.741, 2.161, 8.197], [3.898, 11.854, 6.709], [2.129, 6.213, 9.402], [9.326, 6.336, 3.685], [2.649, 4.042, 10.487], [8.842, 2.373, 9.75], [8.262, 2.033, 12.211], [7.39, 11.975, 8.188], [6.789, 11.3, 10.504], [4.986, 1.718, 8.534], [11.885, 13.223, 12.443], [7.932, 4.561, 12.965], [11.819, 5.323, 0.799], [4.416, 11.948, 10.911], [3.691, 13.121, 8.853], [7.316, 0.996, 8.268], [2.051, 10.431, 5.902], [6.718, 5.044, 1.611], [2.981, 9.978, 11.173], [3.727, 8.055, 9.864], [6.518, 5.045, 11.03], [8.182, 11.562, 0.596], [6.889, 13.163, 4.524], [2.037, 4.432, 12.761], [4.329, 13.29, 12.993], [8.159, 4.713, 9.284], [13.186, 12.574, 7.75]], "Se": [[1.619, 3.004, 2.873], [8.438, 7.556, 1.75], [7.31, 8.97, 11.144], [10.013, 5.937, 10.3], [10.191, 0.936, 2.467], [10.125, 10.711, 3.412], [8.128, 1.296, 5.913], [12.441, 3.06, 9.847], [8.489, 4.019, 3.149], [10.429, 12.058, 10.925], [0.102, 13.129, 3.603], [3.134, 0.154, 5.345], [1.127, 8.956, 7.573], [9.694, 11.452, 7.542], [4.939, 3.782, 4.596], [0.617, 10.62, 11.132], [5.068, 3.269, 0.932], [10.794, 8.398, 12.679], [6.256, 10.272, 1.068], [1.73, 3.574, 6.743], [4.884, 7.765, 4.324], [4.673, 8.858, 7.801], [5.133, 5.394, 7.695], [4.814, 7.373, 0.216], [12.384, 11.4, 0.537], [12.183, 3.045, 0.112], [2.8, 10.511, 1.889], [12.443, 8.176, 3.168], [0.834, 8.114, 0.396], [12.16, 4.384, 5.042], [13.506, 6.886, 10.522]]}}, "structure_relaxed_by_dft": {"cubic_cell_side_angstrom": 13.483, "positions_angstrom": {"Ga": [[4.651, 13.48, 3.557], [3.017, 8.892, 13.388], [12.103, 5.307, 9.072], [8.39, 12.532, 2.751], [9.651, 8.507, 10.493], [7.283, 3.66, 5.283], [11.813, 9.679, 5.171], [1.017, 12.221, 1.468], [3.786, 7.049, 6.396], [1.117, 2.498, 0.407], [11.473, 12.455, 2.556], [1.358, 7.384, 3.165], [4.746, 12.001, 1.648], [12.309, 6.046, 6.727], [10.997, 13.316, 8.565], [3.995, 2.161, 2.89], [13.406, 11.534, 5.484], [10.361, 1.452, 13.414], [2.825, 9.082, 4.081], [7.471, 5.376, 7.005], [6.596, 8.944, 5.798], [5.566, 7.26, 11.282], [1.183, 2.707, 9.007], [5.594, 1.722, 12.355], [13.128, 10.441, 8.74], [9.791, 6.12, 13.266], [3.671, 5.21, 0.71], [9.607, 9.554, 0.968], [11.662, 5.87, 3.269], [3.994, 3.313, 6.772]], "Ge": [[8.208, 12.694, 11.901], [0.682, 13.055, 11.279], [0.259, 5.975, 12.842], [1.329, 0.302, 8.997], [4.967, 3.169, 10.477], [10.765, 8.005, 6.608], [6.21, 11.37, 6.091], [1.412, 6.249, 6.917], [2.639, 5.143, 2.975], [1.929, 0.268, 13.278], [8.479, 7.338, 5.895], [10.822, 9.456, 8.578], [10.792, 2.271, 8.174], [3.874, 11.901, 6.743], [2.155, 6.184, 9.342], [9.273, 6.419, 3.651], [2.673, 4.013, 10.408], [8.832, 2.362, 9.657], [8.202, 1.813, 12.052], [7.391, 12.011, 8.138], [6.723, 11.332, 10.431], [4.97, 1.75, 8.412], [11.89, 13.214, 12.342], [7.855, 4.624, 12.971], [11.854, 5.299, 0.821], [4.366, 11.935, 10.917], [3.69, 13.137, 8.86], [7.31, 1.039, 8.164], [2.061, 10.498, 5.919], [6.67, 5.032, 1.654], [2.982, 9.921, 11.172], [3.738, 8.003, 9.845], [6.537, 5.027, 10.969], [8.12, 11.468, 0.594], [6.843, 13.131, 4.505], [2.011, 4.353, 12.68], [4.334, 13.228, 13.021], [8.16, 4.693, 9.244], [13.153, 12.617, 7.69]], "Se": [[1.629, 2.916, 2.854], [8.398, 7.477, 1.606], [7.354, 9.071, 11.222], [10.0, 5.982, 10.244], [10.007, 0.88, 2.375], [10.083, 10.601, 3.377], [8.119, 1.344, 5.84], [12.424, 3.044, 10.014], [8.442, 4.067, 3.165], [10.385, 12.042, 10.858], [0.053, 13.13, 3.581], [3.116, 0.245, 5.391], [1.171, 8.96, 7.571], [9.69, 11.457, 7.455], [4.702, 3.956, 4.467], [0.595, 10.563, 11.119], [5.16, 3.15, 0.909], [10.858, 8.36, 12.665], [6.165, 10.191, 1.009], [1.59, 3.576, 6.704], [4.942, 7.794, 4.299], [4.698, 8.903, 7.81], [5.051, 5.426, 7.672], [4.864, 7.32, 0.22], [12.286, 11.407, 0.519], [12.15, 2.897, 0.851], [2.762, 10.453, 1.884], [12.543, 8.14, 3.314], [0.927, 7.915, 0.603], [11.968, 4.357, 5.061], [0.045, 6.871, 10.508]]}}, "run_times": ["melt and quench on a learned NEP in LAMMPS, and an anneal on PET-MAD-S 1.6, 6 runs (100 atoms): 804 to 1,314 s each on 4 vCPUs (AMD EPYC, Intel Xeon).", "r²SCAN+rVV10 relaxation in VASP, 6 runs (100 atoms): 264 to 825 s each on 16 vCPUs (AMD EPYC, Intel Xeon).", "r²SCAN response to a field in VASP, 4 runs (100 atoms): 1,458 to 2,133 s each on 16 vCPUs (AMD EPYC, Intel Xeon).", "r²SCAN+rVV10 force constants in VASP, 4 runs (100 atoms): 393 to 567 s each on 16 vCPUs (AMD EPYC, Intel Xeon).", "r²SCAN+rVV10 elastic constants in VASP, 6 runs (100 atoms): 512 to 1,207 s each on 16 vCPUs (AMD EPYC, Intel Xeon).", "HSE06 levels in VASP, 4 runs (100 atoms): 103 to 182 s each on 16 vCPUs (AMD EPYC, Intel Xeon).", "r²SCAN optical spectrum in VASP, 4 runs (100 atoms): 300 to 779 s each on 16 vCPUs (AMD EPYC, Intel Xeon)."]}